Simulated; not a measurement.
{"formula": "Zr5Si2Te", "space_group": "I4/mcm", "property": "surface energy and work function", "of": {"face": "(0 0 1)", "terminations": ["Te, with 2 Zr at 1.41 Å beneath it as cut", "2 Zr, with ZrSi2 at 1.83 Å beneath it as cut"]}, "method": {"name": "r²SCAN on a slab", "program": "dft", "known_error": "In our r²SCAN tests, work functions were 0.2 eV too low on average and up to 0.7 (37 faces of 16 crystals), and five elements' mean surface energies within 21% of measurement; compounds' are untested."}, "notes": ["The surface stress is rough: in our test on one face of a metal, it went from 0.8 to 1.9 N/m with the mesh and the thickness.", "The cut breaks 24.2 Zr–Zr (3.30 to 3.66 Å) and 20.2 Zr–Te (2.98 to 3.25 Å) bonds per nm², for the two new faces together.", "The slab's two sides differ, so its energy and stress are their means, and any pair of numbers is in the order of the terminations.", "The slab is bare and stoichiometric. A learned potential (PET-OMat) chose its cut and starting positions, from which r²SCAN relaxed it, with its middle held. A reconstruction may have been missed, and no other thickness was tried.", "The values leave out spin–orbit coupling."], "values": {"mean_surface_energy_J_per_m2": 1.32, "work_function_eV": [3.87, 3.43], "mean_tensile_surface_stress_averaged_over_directions_N_per_m": 1.0, "outer_atoms_move_out_from_slab_middle_A": [{"Te": -0.1}, {"Zr": -0.08}]}, "structure": {"cell": {"a": 7.035, "c": 12.981}, "sites": [["Zr", "4c", 0, 0, 0], ["Zr", "16l", 0.1649, 0.6649, 0.141], ["Si", "8h", 0.3712, 0.8712, 0], ["Te", "4a", 0, 0, 0.25]], "relaxed_in": "r²SCAN", "starting_structure": "a guess, made by putting other elements into another crystal's structure, and relaxing or resizing it with learned potentials", "slab": {"atoms": 32, "thickness_A": 13.0, "surface_cell": {"a": 7.04, "b": 7.04, "gamma": 90.0}}}, "ground_state": {"method": "r²SCAN", "program": "dft", "energy_above_hull_meV_per_atom": 0, "magnetic_order": "none"}, "notes_on_the_results": {"notes": ["Another cut of this face gives 1.29 J/m²."]}, "run_times": {"this_property": ["The learned potential PET-OMat, first guess at the structure, which DFT may not use (16 atoms): 11 s on 4 vCPUs (Intel Xeon).", "The learned potential PET-OMat, screening and relaxations of candidate slabs, 3 runs (at most 112 atoms): from 50 s (1 face) to 2.9 min (13 faces) on 16 vCPUs, summing to 4.7 min.", "r²SCAN relaxation in a fixed cell, 7 runs (cell with vacuum): from 86 s (32 atoms, 36 k-points, 5 steps) to 8.7 min (96 atoms, 15 k-points, 6 steps) on 16 vCPUs (Intel Xeon), summing to 22 min.", "r²SCAN single point, 13 runs: from 35 s (16 atoms, 686 k-points) to 8.6 min (96 atoms, 28 k-points, cell with vacuum) on 16 vCPUs (Intel Xeon), summing to 31 min.", "Together these used 15 vCPU-hours.", "These runs were for 7 cuts of its faces together."]}}